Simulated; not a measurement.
{"formula": "CuAlGeSe4", "space_group": "I-4", "property": "surface energy and band edges", "of": {"face": "(1 1 0)", "terminations": ["half a plane of AlSe2, with Se at 1.87 Å beneath it as cut", "half a plane of AlSe2, with Se at 1.87 Å beneath it as cut"]}, "method": {"name": "r²SCAN on a slab, with HSE06 for the band edges that are marked so", "program": "dft", "known_error": "In our tests on ten faces, ionisation energies were on average 0.4 eV off in HSE06 and 0.8 in r²SCAN, and up to 1.1 and 1.7 too low (MgO), and seven faces' affinities 0.3 and 0.4 eV off on average, and up to 0.9 and 1.2; the surface energy is untested."}, "notes": ["The band edges are the crystal's own, and leave out the face's states in the gap, which either side may hold.", "The cut leaves half of one plane on each side, and a face that ends in a whole plane can have very different values.", "The cut breaks 2.4 Al–Se (2.41 Å), 2.4 Cu–Se (2.43 Å) and 2.4 Ge–Se (2.39 Å) bonds per nm², for the two new faces together.", "The slab's two sides end in the same planes, but their atoms may lie differently, so its energy and stress are their means, and any pair of numbers has one for each.", "The slab is bare and stoichiometric. A learned potential (PET-OMat) chose its cut and starting positions, from which r²SCAN relaxed it, with its middle held. A reconstruction may have been missed.", "The remaining notes are on the crystal's structure and ground state.", "r²SCAN puts Cu's and Ag's filled d levels too high, so such a compound's gap is typically 0.6 to 1.1 eV too narrow, and can close."], "caution": "Some of these results are doubtful; see the notes after them.", "values": {"mean_surface_energy_J_per_m2": 0.59, "ionisation_energy_eV": [6.21, 5.55], "electron_affinity_eV": [4.87, 4.21], "ionisation_energy_hse06_eV": [6.76, 6.01], "electron_affinity_hse06_eV": [4.7, 3.95], "filled_surface_states_above_valence_top_eV": 0.69, "empty_surface_states_below_conduction_bottom_eV": 0.15, "mean_tensile_surface_stress_averaged_over_directions_N_per_m": 0.2, "outer_atoms_move_out_from_slab_middle_A": [{"Se": {"least": -0.02, "greatest": 0.34}, "Al": -0.47}, {"Se": {"least": -0.47, "greatest": 0.12}, "Al": -1.12}]}, "structure": {"cell": {"a": 5.526, "c": 10.735}, "sites": [["Cu", "2a", 0, 0, 0], ["Al", "2c", 0, 0.5, 0.25], ["Ge", "2b", 0, 0, 0.5], ["Se", "8g", 0.2359, 0.2582, 0.6312]], "relaxed_in": "r²SCAN", "starting_structure": "a calculated one from the Materials Project", "slab": {"atoms": 84, "thickness_A": 23.4, "surface_cell": {"a": 6.64, "b": 12.89, "gamma": 101.5}}}, "ground_state": {"method": "r²SCAN", "program": "dft", "energy_above_hull_meV_per_atom": 0, "magnetic_order": "none"}, "notes_on_the_results": {"notes": ["Relaxing forms new Se–Se bonds of 2.45 Å.", "It moves Al atoms by up to 1.2 Å, so the values are of a face that has rearranged, and may no longer end as it was cut.", "Another cut of this face gives 0.69 J/m².", "Another cut of this face, which the learned potential puts about as low or lower, wasn't calculated to the end or failed a check."]}, "run_times": {"this_property": ["The learned potential PET-OMat, first guess at the structure, which DFT may not use (7 atoms): 11 s on 4 vCPUs (AMD EPYC).", "The learned potential PET-OMat, screening and relaxations of candidate slabs, 4 runs (at most 128 atoms): from 73 s (1 face) to 7.3 min (14 faces) on 16 vCPUs, summing to 12 min.", "r²SCAN single point, 35 runs: from 17 s (42 atoms, 6 k-points, cell with vacuum) to 7.2 min (84 atoms, 35 k-points, cell with vacuum) on 16 vCPUs (AMD EPYC), summing to 56 min.", "r²SCAN single point, 7 runs: from 12 s (7 atoms, 112 k-points) to 26 s (14 atoms, 56 k-points) on 4 vCPUs (AMD EPYC), summing to 2.1 min.", "r²SCAN relaxation in a fixed cell, 7 runs (cell with vacuum): from 71 s (42 atoms, 6 k-points, 13 steps) to 4.2 min (84 atoms, 20 k-points, 5 steps) on 16 vCPUs (AMD EPYC), summing to 16 min.", "r²SCAN single point with band energies, 2 runs (cell with vacuum): 2.9 min (56 atoms, 18 k-points, bands at 22 k-points) and 4.5 min (84 atoms, 15 k-points, bands at 17 k-points) on 16 vCPUs (AMD EPYC).", "r²SCAN single point with band energies, 2 runs (7 atoms, bands at 1 k-point): 7 s (4×4×4 k-mesh) and 9 s (5×5×5 k-mesh) on 4 vCPUs (AMD EPYC).", "HSE06 single point with band energies (7 atoms, 5×5×5 k-mesh, bands at 4 k-points): 32 s on 16 vCPUs (AMD EPYC).", "HSE06 single point, 3 runs (6 k-points, cell with vacuum): from 2.8 min (42 atoms) to 8.7 min (56 atoms) on 16 vCPUs (AMD EPYC), summing to 19 min.", "Together these used 30 vCPU-hours.", "These runs were for 9 cuts of its faces together."]}}